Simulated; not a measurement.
{"formula": "K2Am2Ti3O10", "space_group": "Fmm2", "property": "effective masses", "method": {"name": "r²SCAN without spin–orbit coupling or phonons, as the bare bands' conductivity masses, averaged over each edge's carriers at 300 K", "program": "The DFT code and BoltzTraP2 26.3.1"}, "notes": ["A carrier's mass is the harmonic mean over directions.", "The distance to the next band is the least at one k-point, among the states within 0.1 eV of the edge.", "A density-of-states mass is that of one band with both spins which would hold as many carriers.", "The moments are held in their order, which a real crystal may have lost at 300 K. Another order, even of nearly the same energy, can halve or double a heavy mass.", "Values are capped at 50 mₑ. A heavier mass is only rough, and the interpolation's noise can make it far too light.", "In reality an actinide's 5f bands are much changed by spin–orbit coupling and by correlation, which are left out, so the figures for any edge that is made of them are only a rough guide.", "Coordinates of k are in the reciprocal axes of the conventional cell.", "The remaining notes are on the crystal's structure and ground state.", "Nearly all the compounds of Am from which the hull is built are copies of like elements' compounds, so a missing competing phase is likelier than usual.", "A partly filled 5f shell has several states in r²SCAN, and a calculation can end in one that is up to 0.1 eV per atom above the lowest, with another gap and another ranking of the magnetic orders. In our tests against measurement, r²SCAN bound trivalent americium too weakly, by about 0.8 eV for each Am atom, and tetravalent by 0.4. So it can make americium divalent where it really isn't.", "The ground state's moments on americium are the spins alone, without the orbital moments that spin–orbit coupling brings. In trivalent americium, the usual kind, the orbital moment cancels the spin, so americium may really have no moment.", "r²SCAN puts the filled 5f levels of americium too high and the empty ones too low, so the real gap may be much wider than r²SCAN's, as it was by 1.5 to 2 eV in our tests of three dioxides.", "The ground state's two gaps alone don't show whether spin–orbit coupling has inverted the bands.", "r²SCAN can choose the wrong magnetic order, or give one to a crystal that really has none."], "caution": "Some of these results are doubtful; see the notes after them.", "structure": {"cell": {"a": 5.467, "b": 29.401, "c": 5.482}, "sites": [["K", "8c", 0, 0.2077, 0], ["Am", "8c", 0, 0.0717, 0.012], ["Ti", "4a", 0, 0, 0.4914], ["Ti", "8c", 0, 0.1391, 0.503], ["O", "8c", 0, 0.0645, 0.4816], ["O", "8c", 0, 0.1986, 0.4991], ["O", "8d", 0.2364, 0, 0.2127], ["O", "16e", 0.2464, 0.1256, 0.7536]], "relaxed_in": "r²SCAN", "starting_structure": "a guess, made by putting other elements into another crystal's structure, with its cell estimated from like compounds, by learned potentials and a fit to DFT's volumes"}, "values": {"electron_mass_mₑ": 7.1, "electron_masses_by_direction_mₑ": {"along a": 4.0, "along c": 5.9, "along b": "over 50"}, "electron_density_of_states_mass_mₑ": 4.7, "effective_density_of_conduction_states_at_300_K_per_cm3": 2.6e+20, "conduction_bottom_at": "near k = (0.17, 1, 0)", "distance_to_the_next_conduction_band_of_its_spin_eV": 0.02, "distance_to_the_conduction_bottom_of_the_other_spin_eV": 1.12, "hole_mass_mₑ": 3.3, "hole_masses_by_direction_mₑ": {"along c": 1.3, "along a": 6.4, "along b": "over 50"}, "hole_density_of_states_mass_mₑ": 4.3, "effective_density_of_valence_states_at_300_K_per_cm3": 2.2e+20, "valence_top_at": "near k = (0.91, 1, 0)", "distance_to_the_next_valence_band_of_its_spin_eV": 0.0, "distance_to_the_valence_top_of_the_other_spin_eV": 1.47}, "ground_state": {"method": "r²SCAN", "program": "dft", "energy_above_hull_meV_per_atom": 13, "magnetic_order": "ferromagnetic", "kind_of_order_is_decided_in_this_method": false}, "notes_on_the_results": {"notes": ["Electrons, whose edge lies at a point near k = (0.17, 1, 0): 3.96 mₑ along a, 5.88 along c and over 16000 along b, with a harmonic mean of 7.10. Their density-of-states mass, that of one band with both spins which would hold as many carriers as all their valleys do, is 4.69 mₑ. At the edge's own wavevector, the next band of its spin lies 0.33 eV higher. Among the states within 0.1 eV of the edge, that vertical distance falls to about 0.02 eV. The other spin's edge lies about 1.12 eV higher.", "Holes, whose edge lies at a point near k = (0.91, 1, 0): 1.31 mₑ along c, 6.39 along a and 1400 along b, with a harmonic mean of 3.26. Their density-of-states mass, that of one band with both spins which would hold as many carriers as all their valleys do, is 4.31 mₑ. At the edge's own wavevector, the next band of its spin lies 0.11 eV lower. Among the states within 0.1 eV of the edge, that vertical distance falls to zero. The other spin's edge lies about 1.47 eV lower.", "The gap of these bands, 0.26 eV, is well under HSE06's, 2.60, so their edges may be other states than the real ones, or have other shapes.", "The remaining notes are on the crystal's structure and ground state.", "The magnetic order is undecided, since the lowest states are too close to rank with confidence."], "on_the_method": {"known_error": "We have no test on magnets or on bands as narrow as its electrons' and holes', whose masses depend strongly on the functional, and whose real carriers often hop as small polarons."}}, "run_times": {"this_property": ["r²SCAN single point with band energies, 6 runs (17 atoms, 200 k-points, spin-polarised): from 44 s (bands at 2 k-points) to 2.5 min (bands at 269 k-points) on 16 vCPUs (Intel Xeon), summing to 10 min.", "BoltzTraP2, band interpolation and Boltzmann transport (17 atoms, 7 bands, 533 irreducible k-points): 3 s on 4 vCPUs (AMD EPYC).", "Together these used 2.7 vCPU-hours."]}}